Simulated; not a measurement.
{"formula": "Ce3Ga3Ge2O10S3", "space_group": "Cc", "property": "relaxed structure and ground state", "method": {"name": "B3LYP", "program": "dft", "in_general": "The crystal is relaxed with density functional theory in a plane-wave PAW code, using B3LYP, a hybrid functional that was fitted to molecules, with a fifth of exact exchange, with spin. DFT starts from a learned potential's guess (PET-MAD or PET-OMat) where that lies near the starting structure, and from the starting structure too where the guess goes far. A few collinear magnetic orders are tried wherever a moment survives, and the relaxation keeps the starting symmetry unless such an order lowers it. All this is at 0 K, for perfectly ordered crystals, without zero-point energy, spin–orbit coupling, a Hubbard U or long-range dispersion forces. Here r²SCAN relaxes each crystal first and searches its magnetic orders. B3LYP then relaxes it again on a coarser k-mesh, and its energy is corrected to the usual mesh by the change that r²SCAN shows between the two. In HSE06, where we tested it, that leaves an error of about 2 meV per atom in an insulator, and up to 20 in a metal. Where both functionals give a crystal no moments and a gap of over 0.15 eV, and r²SCAN shows that the coarser mesh displaces its structure, that is corrected in the same way.", "caveats": ["Elemental Ce has several states of the f electrons in B3LYP, and we haven't checked that the lowest is found. So a formation energy is less sure than usual.", "The starting structure is from Yan et al., Dalton Transactions, 2025, doi:10.1039/d5dt01100k."]}, "notes": ["Ce's 4f electrons are in the valence. Functionals often place such levels poorly, and we haven't tested B3LYP on them.", "Elemental Ce has several states of the f electrons in B3LYP, and we haven't checked that the lowest is found. So a formation energy is less sure than usual."], "structure": {"cell": {"a": 10.312, "b": 17.65, "c": 7.508, "beta": 90.04}, "sites": [["Ce", "4a", 0, 0.0143, 0], ["Ce", "4a", 0.0515, 0.3107, 0.999], ["Ce", "4a", 0.0664, 0.319, 0.4992], ["Ga", "4a", 0.0606, 0.4997, 0.2485], ["Ga", "4a", 0.2804, 0.0941, 0.7464], ["Ga", "4a", 0.2815, 0.0945, 0.25], ["Ge", "4a", 0.3752, 0.335, 0.2633], ["Ge", "4a", 0.3752, 0.335, 0.7329], ["O", "4a", 0.1995, 0.0003, 0.2476], ["O", "4a", 0.2091, 0.325, 0.7712], ["O", "4a", 0.2089, 0.327, 0.2243], ["O", "4a", 0.3902, 0.3482, 0.4981], ["O", "4a", 0.4459, 0.4211, 0.7914], ["O", "4a", 0.449, 0.4201, 0.2043], ["O", "4a", 0.4619, 0.0888, 0.7491], ["O", "4a", 0.4628, 0.0886, 0.248], ["O", "4a", 0.4658, 0.2533, 0.2219], ["O", "4a", 0.4687, 0.2544, 0.7742], ["S", "4a", 0.1845, 0.494, 0.4987], ["S", "4a", 0.2119, 0.1544, 0.9981], ["S", "4a", 0.2387, 0.1646, 0.4982]], "relaxed_in": "B3LYP", "starting_structure": "a measured one, from a paper's table", "before_relaxation": {"space_group": "P-62c", "cell": {"a": 10.099, "c": 7.474}, "sites": [["Ce", "6h", 0.0232, 0.3805, 0.25], ["Ga", "6g", 0.8097, 0, 0], ["Ge", "4f", "1/3", "2/3", 0.0131], ["O", "2c", "1/3", "2/3", 0.25], ["O", "6g", 0.177, 0, 0], ["O", "12i", 0.1599, 0.5038, 0.5337], ["S", "6h", 0.014, 0.6902, 0.25]]}}, "values": {"volume_Å3_per_atom": 16.27, "density_g_per_cm3": 5.01, "formation_energy_eV_per_atom": -2.376, "band_gap_eV": 3.29, "least_direct_gap_eV": 3.29, "magnetic_order": "ferromagnetic", "net_spin_moment_μB_per_formula_unit": 3.0, "largest_atomic_spin_moment_μB": 0.94}, "notes_on_the_results": {"notes": ["Relaxed Ce₃Ga₃Ge₂O₁₀S₃: space group Cc, which is within 0.1 Å of space group Ama2, 42 atoms in the primitive cell, 16.27 Å³ per atom, 5.01 g/cm³", "The crystal began in space group P-62c with 42 atoms in the primitive cell, and lost some of that symmetry.", "Neighbours: Ce1 has 7 O at 2.32 to 2.81 Å and 2 S at 3.26 and 3.30 Å. Ce2 and Ce3 have 6 O at 2.35 to 2.75 Å and 2 S at 3.22 to 3.32 Å [more O from 3.26 Å]. Ga1, Ga2 and Ga3 have 2 O at 1.86 to 1.87 Å (114° apart) and 2 S at 2.27 to 2.28 Å [GaO₂S₂ tetrahedron, angles 103 to 114°]. Ge1 and Ge2 have 4 O at 1.74 to 1.79 Å [GeO₄, with angles of 96 to 117°]. O1, O7 and O8 have 2 Ga at 1.86 to 1.87 Å (126° apart) and 2 Ce at 2.70 to 2.81 Å. O2, O3, O5, O6, O9 and O10 have 1 Ge at 1.74 to 1.75 Å and 2 Ce at 2.32 to 2.56 Å. O4 has 2 Ge at 1.78 and 1.79 Å (162° apart) and 1 Ce at 2.68 Å. S1, S2 and S3 have 2 Ga at 2.27 to 2.28 Å (110 to 112° apart) and 2 Ce at 3.22 to 3.32 Å. The shortest Ga–Ga distance is 3.33 Å, Ce–Ge 3.43 Å, Ge–Ge 3.53 Å, Ce–Ga 3.70 Å and Ce–Ce 3.76 Å.", "Formation energy: −2.376 eV per atom, from double hcp Ce (space group P6_3/mmc, ferromagnetic in the lowest state that our search found in B3LYP; B3LYP puts this form 18 meV per atom lower than fcc Ce), α-Ga (space group Cmce), Ge (space group Fd-3m), O₂ molecules and orthorhombic S₈ (space group Fddd).", "Magnetism: undecided, since a doubled cell would be over our limit of 80 atoms, and so no order that alternates from cell to cell was tried. The results here are for the lowest order that was found without doubling the cell, which is ferromagnetic, with a net moment of 3.00 μB per formula unit (μ₀M = 0.102 T). That doubt is from r²SCAN's search. The moments within atomic spheres, whose radii are about 0.4 of each atom's shortest bond and so grow with it, are Ce1 0.94, Ce3 0.94, Ce2 0.94 μB. This order is the lowest that a search in r²SCAN found from 11 collinear starts. B3LYP didn't give both parallel and opposed spins in states that can be compared, so no energy between orders is given.", "The d or f electrons can settle in several states. Started from orbitals that a U had ordered, they end 18 meV per atom lower than from the usual start, before B3LYP moves any atom, and that state is given. The U itself isn't in the result.", "r²SCAN had relaxed the crystal to 15.68 Å³ per atom.", "Band gap (B3LYP): 3.29 eV, direct, at Γ. Both edges belong to the majority spin. On this structure r²SCAN's gap is 0.65 eV, and direct, at the zone-boundary point k = (0, 1, 0). Here k is in the reciprocal axes of the conventional cell."]}, "run_times": {"this_calculation": ["The learned potential PET-MAD, first guess at the structure, which DFT may not use (42 atoms): 15 s on 4 vCPUs (AMD EPYC).", "r²SCAN single point, 17 runs (42 atoms, spin-polarised): from 56 s (36 k-points, light settings) to 15 min (75 k-points) on 16 vCPUs, summing to 2.1 h.", "r²SCAN single point (42 atoms, 36 k-points, light settings): 99 s on 4 vCPUs (AMD EPYC).", "r²SCAN relaxation, 6 runs (42 atoms, spin-polarised): from 5.7 min (36 k-points, 8 steps) to 51 min (36 k-points, 17 steps) on 16 vCPUs, summing to 2.1 h.", "r²SCAN relaxation, with its SCF unconverged (42 atoms, 36 k-points, spin-polarised, 13 steps): 25 min on 16 vCPUs (AMD EPYC).", "B3LYP single point, with its SCF unconverged (42 atoms, 2×2×2 k-mesh, spin-polarised): 2.1 min on 32 vCPUs (AMD EPYC).", "B3LYP single point, 3 runs (42 atoms, spin-polarised): from 15 min to 82 min (both of those: 2×2×2 k-mesh) on 32 vCPUs, summing to 1.9 h.", "PBEsol+U single point, 2 runs (42 atoms, 6 k-points, spin-polarised): 72 s to 3.5 min each on 4 vCPUs (AMD EPYC).", "PBEsol+U search for the lowest filling of the orbitals (42 atoms, 6 k-points, spin-polarised, light settings): 2.3 min on 16 vCPUs (AMD EPYC).", "B3LYP relaxation (42 atoms, 2×2×2 k-mesh, spin-polarised, 12 steps): 4.5 h on 32 vCPUs (Intel Xeon).", "r²SCAN single point with band energies, with its SCF unconverged, 2 runs (42 atoms, 64 k-points, spin-polarised): 21 min (bands at 84 k-points) and 29 min (bands at 54 k-points) on 16 vCPUs (Intel Xeon).", "r²SCAN single point with band energies, 2 runs (42 atoms, 64 k-points, spin-polarised): 35 min (bands at 54 k-points) and 42 min (bands at 84 k-points) on 16 vCPUs (Intel Xeon).", "B3LYP single point with band energies (42 atoms, 12 k-points, bands at 2 k-points, spin-polarised): 52 min on 32 vCPUs (Intel Xeon).", "Together these used 343 vCPU-hours."]}}